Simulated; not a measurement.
{"formula": "Nb2Fe5AlB2", "space_group": "P4/mbm", "property": "magnetic moments under pressure", "method": {"name": "r²SCAN, from cells of slightly less and more volume with the shape and atoms relaxed, at 0 K", "program": "dft", "known_error": "In our tests of r²SCAN on three strongly magnetic metals, the net moment's fall with pressure was within 12% of the measured one in two of them, but three times too small in YFe₂, and in 29 crystals whose d ln m/d ln V was 1 or more, another meta-GGA found no magnetic order in half, and typically differed by a factor of two in the rest."}, "notes": ["The remaining notes are on the crystal's structure and ground state.", "r²SCAN puts the magnetic metals Cr, Fe and Co too low in energy beside many of their compounds, so one that has been made can seem unstable, most of all where that element is among its competing phases."], "caution": "Some of these results are doubtful; see the notes after them.", "structure": {"cell": {"a": 8.634, "c": 2.907}, "sites": [["Nb", "4g", 0.177, 0.677, 0], ["Fe", "2c", 0, 0.5, 0.5], ["Fe", "8j", 0.0684, 0.22, 0.5], ["Al", "2a", 0, 0, 0], ["B", "4g", 0.3785, 0.8785, 0]], "relaxed_in": "r²SCAN", "starting_structure": "a calculated one from the Alexandria database"}, "values": {"log_moment_slope_with_log_volume": null, "hydrostatic_bulk_modulus_GPa": null}, "ground_state": {"method": "r²SCAN", "program": "dft", "energy_above_hull_meV_per_atom": 181, "magnetic_order": "ferromagnetic"}, "notes_on_the_results": {"notes": ["Under pressure the cell's shape doesn't follow smoothly, so the numbers that follow may be far off, and don't count as results. With 2% less and more volume (steps of 0.02 in ln V), and the shape and atoms relaxed, in the same magnetic order, the pressure changes by +6.25 and −5.97 GPa, which is a bulk modulus of 305 GPa. Each 1% of volume changes a by 0.52% and c by −0.04%. The integral of the spin density's size, which is 0.24 μB per atom, changes by +9.79% when squeezed and by +12.24% when stretched. Those make no single slope, as where the spin state changes. The squeezed side alone gives a d ln m/d ln V of −4.90 and the stretched side 6.12, and neither counts as a result.", "Its elastic constants didn't settle whether the structure is mechanically stable, and these results are for it with its symmetry kept.", "The remaining notes are on the crystal's structure and ground state.", "DFT often gives a metal weak moments that the real one lacks, so this one's may not be real.", "In its magnetic order, a distortion shifts atoms by up to 0.03 Å, which is averaged out in the structure that is given."]}, "run_times": {"this_property": ["r²SCAN relaxation in a fixed cell, 8 runs (40 atoms, 192 k-points, spin-polarised): from 3.7 min (3 steps) to 8.6 min (5 steps) on 16 vCPUs, summing to 46 min."]}}